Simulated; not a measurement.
{"formula": "NpCo2", "space_group": "R3m", "property": "electric field gradients and quadrupole couplings", "method": {"name": "r²SCAN", "program": "dft", "known_error": "In our tests on 74 crystals, none a known magnet or with a U, 83 quadrupole couplings lay typically 10% from the measured ones, but small ones can be far off, and in four salts with nearly degenerate d orbitals Fe's Mössbauer splittings were mostly 1.6 to 3 times too large."}, "notes": ["The gradients are for atoms at rest. Vzz is the tensor's principal value of largest size. A coupling is the size of eQVzz/h, for the isotope's tabulated quadrupole moment Q (Stone, IAEA, INDC(NDS)-0833, 2021). A site's number counts its element's sites in the structure's order.", "Spin–orbit coupling is left out, which can move the gradients at and beside Np. In our tests it moved some heavy elements' by next to nothing, and Bi's in Bi₂Se₃ by over half.", "The gradients are those of the magnetic state, whose order, uneven filling of the orbitals or slight distortion can give a site a gradient or an asymmetry that the structure's symmetry forbids. Where it makes a site's atoms differ, the largest is given. An NQR line leaves out the hyperfine field of that order, which would split it.", "The remaining notes are on the crystal's structure and ground state.", "r²SCAN puts the magnetic metals Cr, Fe and Co too low in energy beside many of their compounds, so one that has been made can seem unstable, most of all where that element is among its competing phases.", "A partly filled 5f shell has several states in r²SCAN, and a calculation can end in one that is up to 0.1 eV per atom above the lowest, with another gap and another ranking of the magnetic orders. In our tests, r²SCAN's volumes for metals with moments on uranium, plutonium or americium ran from 6% too small to 15% too large. An order of the 5f electrons can distort a crystal far more here than it really does: in our tests it strained a cubic one by 3.5%.", "The ground state's moments on neptunium are the spins alone, without the orbital moments that spin–orbit coupling brings. The real moments on neptunium, and their order, may be quite different, and in many such metals they vanish.", "DFT can miss strong correlation in the 5f bands of neptunium, so the real states at the Fermi level may be quite different.", "r²SCAN can give a metal moments that are too large, or that the real one lacks, and can choose the wrong order."], "caution": "The crystal's structure or ground state is in some doubt; see the notes after the results.", "structure": {"cell": {"a": 4.843, "c": 13.175}, "sites": [["Np", "3a", 0, 0, 0], ["Np", "3a", 0, 0, 0.2412], ["Co", "3a", 0, 0, 0.6144], ["Co", "9b", 0.1667, 0.8333, 0.4513]], "relaxed_in": "r²SCAN", "starting_structure": "a measured one from the Crystallography Open Database"}, "values": {"sites": {"Np1": {"Vzz_1e21_V_per_m2": null}, "Np2": {"Vzz_1e21_V_per_m2": null}, "Co1": {"Vzz_1e21_V_per_m2": -1.93, "asymmetry": 0.0, "Vzz_axis": "along c", "isotope": "59Co", "quadrupole_coupling_size_MHz": 19.6, "highest_NQR_line_MHz": 4.19}, "Co2": {"Vzz_1e21_V_per_m2": -4.15, "asymmetry": 0.53, "Vzz_axis": "at 37° to its shortest bond (to Co)", "isotope": "59Co", "quadrupole_coupling_size_MHz": 42.2, "highest_NQR_line_MHz": 8.77}}}, "ground_state": {"method": "r²SCAN", "program": "dft", "energy_above_hull_meV_per_atom": 2, "magnetic_order": "antiferromagnetic"}, "notes_on_the_results": {"notes": ["In 10²¹ V/m², Vzz comes out as −13.0 (asymmetry 0.00) at Np1 and −19.1 (asymmetry 0.00) at Np2. That isn't given as a value, since the f shell may be partly filled, and this calculation can't be relied on for which of its orbitals are filled.", "By Löwdin's projections, Co1's d orbitals hold 7.85 electrons, and dxy + dx²−y² − (dxz + dyz)/2 − dz² is +0.14, with z along the axis of Vzz; Co2's d orbitals hold 7.73 electrons, and dxy + dx²−y² − (dxz + dyz)/2 − dz² is +0.04, with z along the axis of Vzz. These counts move charge from anions to cations, so they compare only between sites with like neighbours, and to about 0.03 electron. A positive imbalance makes Vzz more positive, but uneven p orbitals, which aren't counted, often outweigh it.", "The remaining notes are on the crystal's structure and ground state.", "The crystal's relaxation began in space group Fd-3m with 6 atoms in the primitive cell, and didn't keep that symmetry.", "Against the structure on which the magnetic orders were first compared, the lowest one's relaxation strains the crystal by up to 7.2% and shifts atoms by up to 0.08 Å."]}, "run_times": {"this_property": ["r²SCAN single point with electric field gradients, 2 runs (12 atoms, spin-polarised): 43 s (500 k-points) and 1.7 min (1,323 k-points) on 16 vCPUs (AMD EPYC).", "r²SCAN single point (12 atoms, 512 k-points, spin-polarised): 51 s on 16 vCPUs (AMD EPYC).", "Together these used 52 vCPU-minutes."]}}